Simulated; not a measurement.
{"formula": "GaTeS3", "space_group": "P2_1/c", "property": "orbital make-up of the electronic states", "method": {"name": "r²SCAN+rVV10, with Löwdin's projections of the states", "program": "our DFT code", "known_error": "In our tests on 61 crystals, our DFT code and VASP agreed within 0.05 eV on a centre and 1 point on a share nine times in ten, but another choice of orbitals often changes a share by 10 to 60% of itself, and typically moves a centre by 0.1 eV, or by 0.3 for an early metal's d and 0.7 for a metal's p."}, "notes": ["Our DFT code projects the states on free atoms' orbitals, made orthogonal by Löwdin's method, and our own script averages over energy, so counts and shares are approximate.", "A shell's centre is the mean energy of the middle 80% of its filled states, over all its element's atoms, and its marks are the means around their 10% and 90% points. Its count includes its share of the bonds, so a formally empty shell has one too.", "Energies are from the valence-band top, and states are counted down to −17 eV. A shell may have gaps between its marks, so its centre is a mean and needn't be a level. Weight in a distant band can pull a mark far out, and the centre too.", "The shares of the highest filled and the lowest empty state are means over any states that are degenerate with them. Those within 0.3 eV can differ, since a flatter band nearby can outweigh that state.", "The rest of the states lies in shells that aren't named, such as most elements' outer s, or in no orbital, as between the atoms.", "These states are calculated without spin–orbit coupling, which would split Te 5p."], "caution": "The crystal's structure or ground state is in some doubt; see the notes after the results.", "values": {"filled_shells": {"Ga 4s": {"electrons_per_atom": 1.0, "centre_eV": -7.85, "lower_mark_eV": -13.7, "upper_mark_eV": -4.0}, "Ga 4p": {"electrons_per_atom": 1.7, "centre_eV": null, "lower_mark_eV": null, "upper_mark_eV": -1.8}, "Te 5s": {"electrons_per_atom": 1.9, "centre_eV": -11.51, "lower_mark_eV": -14.9, "upper_mark_eV": -5.5}, "Te 5p": {"electrons_per_atom": 3.3, "centre_eV": null, "lower_mark_eV": null, "upper_mark_eV": -1.3}, "S 3p": {"electrons_per_atom": 4.5, "centre_eV": -2.49, "lower_mark_eV": -5.7, "upper_mark_eV": -0.7}}, "shares_within_0.3_eV_of_the_valence_band_top_percent": {"S 3p": 70, "Te 5p": 24, "Te 5s": 2, "Ga 4p": 1, "the rest": 3}, "shares_within_0.3_eV_of_the_conduction_band_bottom_percent": {"Te 5p": 65, "S 3p": 27, "Te 5s": 2, "Ga 4p": 2, "Ga 4s": 1, "the rest": 4}, "shares_of_the_highest_filled_state_percent": {"S 3p": 67, "Te 5p": 26, "Te 5s": 2, "Ga 4p": 1, "the rest": 3}, "shares_of_the_lowest_empty_state_percent": {"Te 5p": 66, "S 3p": 25, "Te 5s": 4, "Ga 4p": 1, "the rest": 4}}, "structure": {"cell": {"a": 6.898, "b": 11.796, "c": 6.855, "beta": 115.7}, "sites": [["Ga", "4e", 0.0984, 0.2242, 0.4618], ["Te", "4e", 0.2452, 0.5154, 0.6811], ["S", "4e", 0.1262, 0.7401, 0.8815], ["S", "4e", 0.2479, 0.0468, 0.5145], ["S", "4e", 0.38, 0.1484, 0.0781]], "relaxed_in": "r²SCAN+rVV10", "starting_structure": "a calculated one from the Alexandria database"}, "ground_state": {"method": "r²SCAN+rVV10", "program": "our DFT code", "energy_above_hull_meV_per_atom": 53, "magnetic_order": "none"}, "notes_on_the_results": {"notes": ["Part of Ga 4p lies far down, among the s bands, which pull its lower mark down to −13.6 eV, and can pull its centre too, which comes out at −6.43 eV, so neither is given as a value.", "Part of Te 5p lies far down, among the s bands, which pull its lower mark down to −9.5 eV, and can pull its centre too, which comes out at −4.01 eV, so neither is given as a value.", "The remaining notes are on the crystal's structure and ground state.", "In r²SCAN+rVV10, a gap as narrow as this crystal's is often half the real one, or less."]}, "run_times": {"this_property": ["Our DFT code, r²SCAN+rVV10 single point with density of states (20 atoms, 75 k-points, 405-point k-mesh for the density of states): 65 s on 16 vCPUs (AMD EPYC)."]}}